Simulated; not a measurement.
{"formula": "Ba2Sr2Ca", "space_group": "Immm", "property": "Bader charges", "method": {"name": "r²SCAN, with Bader's analysis of the density", "program": "our DFT code", "known_error": "In our tests on over 100 crystals, our DFT code's and VASP's mean charges of an element differed by 0.01 e in the median, and by about 0.3 e at most, in perchlorates, where our DFT code's match a calculation with all the electrons."}, "notes": ["A Bader charge is not an oxidation state: in a salt it's usually smaller, and in an alloy it also counts how the atoms share the space.", "Our own script averages the atoms' charges, and gives any maximum of the density on a bond between two like atoms of a non-metal or metalloid to those atoms.", "Electrons between the atoms, as in an electride, count as an atom's unless the density has a maximum there."], "caution": "The crystal's structure or ground state is in some doubt; see the notes after the results.", "values": {"mean_charges_e": {"Ba": 0.21, "Sr": -0.03, "Ca": -0.37}, "mean_basin_volumes_Å3": {"Ba": 54.9, "Sr": 56.4, "Ca": 61.5}}, "structure": {"cell": {"a": 4.125, "b": 6.832, "c": 20.157}, "sites": [["Ba", "4i", 0, 0, 0.2037], ["Sr", "4j", 0.5, 0, 0.4045], ["Ca", "2b", 0, 0.5, 0.5]], "relaxed_in": "r²SCAN", "starting_structure": "a calculated one from the Alexandria database"}, "ground_state": {"method": "r²SCAN", "program": "our DFT code", "energy_above_hull_meV_per_atom": 49, "magnetic_order": "ferrimagnetic", "kind_of_order_is_decided_in_this_method": false}, "notes_on_the_results": {"notes": ["The remaining notes are on the crystal's structure and ground state.", "DFT often gives a metal weak moments that the real one lacks, so this one's may not be real."]}, "run_times": {"this_property": ["Our DFT code, r²SCAN single point with Bader charges, 2 runs (5 atoms, 320 k-points, spin-polarised): 7.0 to 12 min each on 4 vCPUs (Intel Xeon)."]}}